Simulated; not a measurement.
{"formula": "Ba2Pt3AuZn4", "space_group": "P-4m2", "property": "plasma frequency and Fermi velocity", "method": {"name": "r²SCAN", "program": "The DFT code and BoltzTraP2 26.3.1", "known_error": "In our tests on 28 metals, its plasma frequencies missed the measured ones by 13% in the median and were mostly too high, most of all in the magnets Fe and FeSn, at 1.7 and 2.6 times the measured."}, "notes": ["BoltzTraP2 interpolated the bands from 105 irreducible k-points. The sums over the Fermi surface are at 300 K, without spin–orbit coupling. The plasma frequency is Drude's, unscreened. All electrons are taken to have one mean free path λ, which isn't calculated. Correlations that make electrons heavier are left out."], "structure": {"cell": {"a": 4.559, "c": 10.194}, "sites": [["Ba", "2g", 0, 0.5, 0.248], ["Pt", "1a", 0, 0, 0], ["Pt", "2g", 0, 0.5, 0.6221], ["Au", "1b", 0.5, 0.5, 0], ["Zn", "1c", 0.5, 0.5, 0.5], ["Zn", "1d", 0, 0, 0.5], ["Zn", "2g", 0, 0.5, 0.8751]], "relaxed_in": "r²SCAN", "starting_structure": "a calculated one from the Alexandria database"}, "values": {"plasma_frequency_eV": 3.96, "rms_fermi_velocity_1e5_m_per_s": 6.33, "resistivity_times_mean_free_path_1e-16_ohm_m2": 21.1, "lowest_plasma_frequency_eV": 2.75, "highest_plasma_frequency_eV": 4.44, "resistivity_times_mean_free_path_along_best_axis_1e-16_ohm_m2": 17.0, "resistivity_times_mean_free_path_along_worst_axis_1e-16_ohm_m2": 40.8}, "ground_state": {"method": "r²SCAN", "program": "dft", "energy_above_hull_meV_per_atom": 40, "magnetic_order": "none"}, "notes_on_the_results": {"notes": ["The plasma frequency is 4.44 eV in the ab plane and 2.75 along c, with a root mean square of 3.96. On their own k-mesh, these sums have 0.32 states per eV and atom at the Fermi level.", "The resistivity times λ is 17.0 × 10⁻¹⁶ Ω m² in the ab plane and 40.8 along c, with a harmonic mean of 21.1."]}, "run_times": {"this_property": ["r²SCAN single point with band energies (10 atoms, 216 k-points, bands at 50 k-points): 27 s on 4 vCPUs (AMD EPYC).", "r²SCAN single point with band energies, 2 runs (10 atoms, 216 k-points): 18 s (bands at 105 k-points) and 30 s (bands at 320 k-points) on 16 vCPUs (AMD EPYC).", "BoltzTraP2, band interpolation and Boltzmann transport, 2 runs (10 atoms, 8 bands): 6 s (105 irreducible k-points) and 8 s (50 irreducible k-points) on 4 vCPUs (AMD EPYC).", "Together these used 16 vCPU-minutes."]}}